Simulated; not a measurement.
{"formula": "Ti5Fe4Cu", "space_group": "P4/mmm", "property": "orbital make-up of the electronic states", "method": {"name": "r²SCAN, with Löwdin's projections of the states", "program": "our DFT code", "known_error": "In our tests on 61 crystals, our DFT code and VASP agreed within 0.05 eV on a centre and 1 point on a share nine times in ten, but another choice of orbitals often changes a share by 10 to 60% of itself, and typically moves a centre by 0.1 eV, or by 0.3 for an early metal's d and 0.7 for a metal's p."}, "notes": ["Our DFT code projects the states on free atoms' orbitals, made orthogonal by Löwdin's method, and our own script averages over energy, so counts and shares are approximate.", "A shell's centre is the mean energy of the middle 80% of its filled states, over all its element's atoms, and its marks are the means around their 10% and 90% points. Its count includes its share of the bonds, so a formally empty shell has one too.", "Energies are from the Fermi level, and states are counted down to −12 eV, or −17 for Ti 3d. A shell may have gaps between its marks, so its centre is a mean and needn't be a level. Weight in a distant band can pull a mark far out, and the centre too.", "Densities of states are of both spins, and are converged to about 5%, except beside narrow peaks and in dips. Those at the Fermi level are averaged over about 0.1 eV, so beside a steep edge they take in its tail.", "The rest of the states lies in shells that aren't named, such as most elements' outer s, or in no orbital, as between the atoms. Most metals' empty p shells aren't projected on, so their neighbours' counts and shares take in part of that weight.", "The remaining notes are on the crystal's structure and ground state.", "r²SCAN puts the magnetic metals Cr, Fe and Co too low in energy beside many of their compounds, so one that has been made can seem unstable, most of all where that element is among its competing phases.", "r²SCAN can give a metal moments that are too large, or that the real one lacks, and can choose the wrong order."], "caution": "The crystal's structure or ground state is in some doubt; see the notes after the results.", "values": {"filled_shells": {"Ti 3d": {"electrons_per_atom": 2.9, "centre_eV": -2.1, "lower_mark_eV": -3.9, "upper_mark_eV": -0.6}, "Fe 3d": {"electrons_per_atom": 6.9, "centre_eV": -1.91, "lower_mark_eV": -3.3, "upper_mark_eV": -0.7}, "Cu 3d": {"electrons_per_atom": 9.6, "centre_eV": -3.53, "lower_mark_eV": -4.2, "upper_mark_eV": -2.4}}, "states_at_the_fermi_level_per_eV_per_atom": 0.58, "mean_states_per_eV_per_atom_in_ranges_from_the_fermi_level": {"−1.5 to 0 eV": 1.09, "−0.3 to 0 eV": 0.71, "0 to 0.3 eV": 0.56, "0 to 1.5 eV": 0.89}, "shares_at_the_fermi_level_percent": {"Ti 3d": 45, "Fe 3d": 29, "Cu 3d": 3, "the rest": 23}, "states_at_the_fermi_level_per_eV_per_atom_of_its_element": {"Ti 3d": 0.52, "Fe 3d": 0.42, "Cu 3d": 0.2}}, "structure": {"cell": {"a": 2.975, "c": 15.047}, "sites": [["Ti", "1a", 0, 0, 0], ["Ti", "2g", 0, 0, 0.1959], ["Ti", "2g", 0, 0, 0.3916], ["Fe", "2h", 0.5, 0.5, 0.0984], ["Fe", "2h", 0.5, 0.5, 0.2974], ["Cu", "1d", 0.5, 0.5, 0.5]], "relaxed_in": "r²SCAN", "starting_structure": "a calculated one from the Alexandria database"}, "ground_state": {"method": "r²SCAN", "program": "our DFT code", "energy_above_hull_meV_per_atom": 24, "magnetic_order": "ferrimagnetic", "kind_of_order_is_decided_in_this_method": false}, "notes_on_the_results": {"notes": ["Within 1.5 eV of the Fermi level the density of states, per eV and atom and averaged over about 0.1 eV, is highest (1.98) at the lower end of that range. Within 1.5 eV of the Fermi level it is lowest (0.55) at +0.10 eV.", "The remaining notes are on the crystal's structure and ground state.", "The magnetic order is undecided, since the lowest states are too close to rank with confidence."]}, "run_times": {"this_property": ["Our DFT code, r²SCAN single point with density of states (10 atoms, 432 k-points, 2,420-point k-mesh for the density of states, spin-polarised): 51 s on 16 vCPUs (AMD EPYC)."]}}